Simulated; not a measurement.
{"formula": "Ni3B", "space_group": "Cmcm", "property": "orbital make-up of the electronic states", "method": {"name": "r²SCAN, with Löwdin's projections of the states", "program": "our DFT code", "known_error": "In our tests on 61 crystals, our DFT code and VASP agreed within 0.05 eV on a centre and 1 point on a share nine times in ten, but another choice of orbitals often changes a share by 10 to 60% of itself, and typically moves a centre by 0.1 eV, or by 0.3 for an early metal's d and 0.7 for a metal's p."}, "notes": ["Our DFT code projects the states on free atoms' orbitals, made orthogonal by Löwdin's method, and our own script averages over energy, so counts and shares are approximate.", "A shell's centre is the mean energy of the middle 80% of its filled states, over all its element's atoms, and its marks are the means around their 10% and 90% points. Its count includes its share of the bonds, so a formally empty shell has one too.", "Energies are from the Fermi level, and states are counted down to −12 eV, or −17 for B 2p. A shell may have gaps between its marks, so its centre is a mean and needn't be a level. Weight in a distant band can pull a mark far out, and the centre too.", "Densities of states are of both spins, and are converged to about 5%, except beside narrow peaks and in dips. Those at the Fermi level are averaged over about 0.1 eV, so beside a steep edge they take in its tail.", "The rest of the states lies in shells that aren't named, such as most elements' outer s, or in no orbital, as between the atoms. Most metals' empty p shells aren't projected on, so their neighbours' counts and shares take in part of that weight."], "values": {"filled_shells": {"Ni 3d": {"electrons_per_atom": 8.8, "centre_eV": -2.12, "lower_mark_eV": -4.4, "upper_mark_eV": -0.5}, "B 2p": {"electrons_per_atom": 2.8, "centre_eV": -4.99, "lower_mark_eV": -7.4, "upper_mark_eV": -2.4}}, "states_at_the_fermi_level_per_eV_per_atom": 0.62, "mean_states_per_eV_per_atom_in_ranges_from_the_fermi_level": {"−1.5 to 0 eV": 1.73, "−0.3 to 0 eV": 0.75, "0 to 0.3 eV": 0.57, "0 to 1.5 eV": 0.39}, "shares_at_the_fermi_level_percent": {"Ni 3d": 81, "B 2p": 9, "the rest": 10}, "states_at_the_fermi_level_per_eV_per_atom_of_its_element": {"Ni 3d": 0.67, "B 2p": 0.22}}, "structure": {"cell": {"a": 2.733, "b": 8.073, "c": 6.629}, "sites": [["Ni", "4c", 0, 0.0755, 0.25], ["Ni", "8f", 0, 0.3613, 0.0644], ["B", "4c", 0, 0.7612, 0.25]], "relaxed_in": "r²SCAN", "starting_structure": "a calculated one from the Alexandria database"}, "ground_state": {"method": "r²SCAN", "program": "our DFT code", "energy_above_hull_meV_per_atom": 32, "magnetic_order": "none"}, "notes_on_the_results": {"notes": ["Within 1.5 eV of the Fermi level the density of states, per eV and atom and averaged over about 0.1 eV, is highest (2.67) at −0.70 eV. It stays above half of that from −1.53 to −0.33 eV, which reaches beyond those 1.5 eV. Within 1.5 eV of the Fermi level it is lowest (0.26) at the upper end of that range.", "The remaining notes are on the crystal's structure and ground state.", "The crystal lies 32 meV per atom above another structure of this formula, a measured one (COD 8102955) in space group Pnma."]}, "run_times": {"this_property": ["Our DFT code, r²SCAN single point with density of states (8 atoms, 1,176 k-points, 6,250-point k-mesh for the density of states): 29 s on 16 vCPUs (AMD EPYC)."]}}